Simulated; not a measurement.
{"formula": "Sr2PdZn3Sn4", "space_group": "P-4m2", "property": "optical response and colour of a metal", "method": {"name": "r²SCAN", "program": "dft", "known_error": "In our tests on 21 metals, its reflectance near 633 nm missed the measured one by 4 percentage points in the median, but by 19 to 28 in copper, TiN and AuAl₂, and in an earlier test by 38 in VN."}, "notes": ["The spectrum is that of independent particles, without local fields or spin–orbit coupling. The free electrons' damping isn't calculated, but taken as 0.1 eV. The transitions between bands are smeared by 0.1 eV, and their lifetimes, which would smooth peaks and dips, are left out.", "A reflectance is a flat surface's at normal incidence, and the colour is that of its mirror reflection in daylight. They and ε are means over polarisations. The film is free-standing and has that mean ε, and the sunlight is AM1.5G. The sphere is far smaller than the wavelength, and a value for a range is a mean over photon energy. The dip is the lowest clear local minimum from 390 to 750 nm, and its place is only rough.", "The lowest plasmon is taken as the first energy at which ε₁ rises through zero with an ε₂ under 2, or under 5 if that zero is sharp. The strongest peak of energy loss can lie far higher. Over 8 eV ε₁ often grazes zero, so the plasmon can be many eV wide, and another zero could have counted. Its energy hasn't been tested against measurement."], "structure": {"cell": {"a": 4.635, "c": 11.195}, "sites": [["Sr", "2g", 0, 0.5, 0.239], ["Pd", "1a", 0, 0, 0], ["Zn", "1b", 0.5, 0.5, 0], ["Zn", "2g", 0, 0.5, 0.6399], ["Sn", "1c", 0.5, 0.5, 0.5], ["Sn", "1d", 0, 0, 0.5], ["Sn", "2g", 0, 0.5, 0.8752]], "relaxed_in": "r²SCAN", "starting_structure": "a calculated one from the Alexandria database"}, "values": {"unscreened_plasma_energy_of_free_electrons_eV": 4.84, "least_unscreened_plasma_energy_over_polarisations_eV": 3.32, "polarisation_of_plasmon_and_onset": "across c", "lowest_plasmon_eV": 11.94, "interband_onset_eV": null, "reflectance_percent": {"450 nm": 55, "550 nm": 53, "633 nm": 49, "650 nm": 49}, "permittivity_at_633_nm": {"ε1": 2.1, "ε2": 16}, "dip_in_reflectance": {"wavelength_nm": 610, "reflectance_percent": 48}, "interband_ε2": {"0.5 eV": 54, "0.75 eV": 35, "1 eV": 31, "1.25 eV": 15, "1.5 eV": 10, "2 eV": 16, "3 eV": 14, "5 eV": 6.3}, "colour_CIELAB": {"L*": 77, "a*": -4, "b*": -3, "C*": 5}, "sunlight_absorbed_by_an_opaque_piece_percent": 39, "daylight_through_a_10_nm_film_percent": 24, "width_of_hyperbolic_range_eV": 0.0, "absorption_of_a_small_sphere_in_water_um2_per_um3": {"400 to 700 nm": 16, "700 to 1350 nm": 7.1}, "mean_interband_ε2_from_800_to_2500_nm": 27}, "ground_state": {"method": "r²SCAN", "program": "dft", "energy_above_hull_meV_per_atom": 43, "magnetic_order": "none"}, "notes_on_the_results": {"notes": ["The free electrons' plasma energy is 4.84 eV (5.4 across c and 3.3 along c). The plasmon is given for light polarised across c, where the crystal conducts best. That polarisation's ε₁ first rises through zero at 1.98 eV, but with an ε₂ of 14 that is too damped to count as a plasmon. The lowest zero that is sharp, or has little loss, is the plasmon at 11.94 eV.", "Up to 8 eV, the mean ε₂ of the transitions between bands has a local peak of 21 at 2.3 eV. For light polarised across c, the ε₂ of the transitions between bands is already over 1 at 0.3 eV, the lowest energy that is looked at, so no onset is given. A clear window, in which it stays under 1 just above the plasmon, is looked for only where the plasmon lies under 5 eV.", "At 633 nm, by axis, ε is −0.55 + 13i across c and 7.5 + 21i along c.", "Between 0.5 and 5 eV, a small sphere of it in water absorbs with its most prominent peak at 1.32 eV, where its cross-section for each volume is 12 μm² per μm³ and ε is −2.9 + 5.0i for the polarisation that absorbs most. By 5 eV that cross-section has risen further, to 88. The sphere's plasmon needs ε₁ near −3.5 and a small ε₂.", "From 1.38 eV to 1.98 eV, ε₁ is negative for one polarisation and positive for another, and that is the widest of several such stretches. But to count as hyperbolic it has to be larger in size than ε₂ in both, and no such range is 0.05 eV wide. Within that stretch it comes nearest at 1.51 eV, where ε is −12 + 13i across c and 6.9 + 6.7i along c."]}, "run_times": {"this_property": ["r²SCAN single point with independent-particle optics (10 atoms, 256 k-points, 128-point k-mesh for the optics, 149 bands, k·p interpolation between the k-points): 2.3 min on 4 vCPUs (AMD EPYC)."]}}